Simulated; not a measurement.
{"material": "amorphous SiO₂/largely crystalline HfO₂ with an oxide layer of 75% Zr and 25% Na", "family": "dipole layers between amorphous silica and largely crystalline hafnia", "design": {"dopant": "Zr", "codopant": "Na", "share": 25}, "added_cations_1e14_per_cm2": {"Na": 1.81, "Zr": 5.44}, "method": "Learned potentials made this structure. NEP89 quenched the two films, and PET-MAD relaxed them, and then, with every mass set to 25 u, melted the middle of the stack at 5000 K, held it at 3200 K for 4.5 ps, cooled it to 1400 K in 9 ps and then to 100 K, and relaxed it. r²SCAN at 500 eV (PAW, Γ point, dipole correction) then relaxed it for up to 12 steps, towards 0.12 eV/Å. Atoms tagged 0 stayed where the potentials put them, and those tagged 2 moved as one body. The undoped stacks' and crystalline oxides' values were calculated beforehand in the DFT code, with the same PAW files. A threshold shift is the vacuum step of a blank, which is the same stack with a layer of HfO₂, less this stack's.", "check_against_measurements": "This method missed its check: for six elements, differences between mean shifts were 0.32 V off, where 0.25 was allowed and predicting no change gives 0.44. That supports a large change's direction, and not its size. The other quantities are unchecked. No measured shift was compared for Na. No measured shift was compared for Zr.", "limits": "There is no silicon channel, gate metal or fixed charge, and the layer was put at the interface by hand. The potentials have no explicit long-range electrostatics. PET-MAD's energies favour large dipoles more than r²SCAN's do, so it probably exaggerates differences between layers. The slab's free faces can set its gap. The melt's height is fixed by an assumed volume for each oxide, which the added thickness mostly repeats.", "note": "This is one small glass. Its step scatters from glass to glass by 0.6 to 1.2 V, depending on the layer, so only the mean of many is a prediction. A state's shares are as the DFT code divides it among the atoms, and another division would give other shares.", "zero_of_the_shifts": "The blank only adds HfO₂ to HfO₂, which should shift nothing, yet its vacuum step lies 0.26 ± 0.05 V from that of the stack with no layer, for an unknown cause. So the zero of these shifts is unsure by about that much, and those from the blank were mostly more negative than the measured ones.", "threshold_shift_of_all_cells_V": {"mean": -0.462, "standard_error": 0.076, "cells": 128, "mean_from_the_stack_with_no_layer": -0.198}, "r2SCAN": {"vacuum_step_hafnia_less_silica_eV": -0.563, "slab_gap_eV": 4.034, "highest_filled_state_shares": {"O": 0.95, "Si": 0.0, "Hf": 0.05, "Zr": 0.0, "Na": 0.0}, "lowest_empty_state_shares": {"O": 0.39, "Si": 0.01, "Hf": 0.2, "Zr": 0.4, "Na": 0.01}, "threshold_shift_V": -0.806, "largest_force_left_eV_per_angstrom": 0.119, "dopants": {"Na": {"effective_coordination_number": 4.67, "oxygen_bond_angstrom": 2.357, "share_of_its_oxygens_on_Si": 0.2, "share_of_its_oxygens_on_Hf": 0.7}, "Zr": {"effective_coordination_number": 5.37, "oxygen_bond_angstrom": 2.075, "share_of_its_oxygens_on_Si": 0.33, "share_of_its_oxygens_on_Hf": 0.58}}, "Si_O_Si_bridges": 44, "oxygens_on_one_Si": 8, "O_O_bonds": 0}, "structure_from_the_learned_potentials": {"cell_angstrom": [10.5, 10.5, 29.0], "elements": "O O Si O O O O Si Si O O Si O O O Si O O Si Si Si O O Si O O O Si O O Si Si O O O O O Si Si O O O Si Si O O Si O O Si O O O O O O O O O Si O Si Si O O O O Si Si O O Si Hf O O O Hf Hf O O O Hf O Hf O Hf Hf O O Hf Hf O O O O Hf O O O O Hf Hf O Hf Hf O O O O O O O O O Hf Hf Hf Hf O O O O O Hf O O Hf O O O O Hf O O O Hf Hf O O O Hf O O O Zr O O Zr O O Zr Na O Zr Na Zr O O O O O O O O Zr", "tags": "100010111010110001101101111100110011101101010001000101011110010100001000112212121111212222222122211212122112112211121222122111111112122211221221111111111111111111111", "positions_angstrom": [[1.483, 1.084, 13.233], [0.514, 7.755, 8.021], [7.578, 5.099, 6.06], [5.448, 2.96, 7.414], [9.611, 7.068, 12.377], [6.96, 9.418, 5.842], [9.634, 4.445, 11.747], [9.468, 3.337, 12.942], [3.091, 0.291, 9.522], [1.35, 4.02, 5.475], [2.392, 9.404, 12.196], [0.034, 3.964, 6.46], [2.099, 0.959, 10.612], [6.814, 0.721, 13.59], [3.249, 5.728, 5.706], [6.077, 6.374, 8.313], [7.47, 6.648, 5.486], [10.029, 6.212, 9.91], [1.479, 0.21, 11.909], [3.808, 7.034, 6.47], [5.954, 2.723, 10.677], [7.253, 2.24, 9.818], [5.039, 7.69, 5.641], [9.038, 0.186, 11.989], [1.414, 5.972, 11.843], [8.792, 9.524, 13.128], [5.321, 1.546, 11.604], [5.578, 5.436, 11.322], [6.71, 7.757, 7.746], [0.316, 5.029, 7.651], [7.862, 0.814, 9.292], [3.841, 9.042, 11.569], [4.504, 6.445, 7.844], [2.979, 3.756, 7.547], [0.003, 10.276, 11.454], [4.212, 9.9, 10.257], [0.303, 3.499, 13.804], [4.164, 3.02, 8.371], [10.287, 5.908, 11.478], [8.141, 7.258, 14.536], [4.05, 3.232, 5.223], [2.065, 6.083, 9.381], [5.555, 2.891, 5.808], [9.271, 8.059, 13.624], [9.461, 0.794, 8.654], [3.743, 1.508, 8.779], [9.966, 0.881, 7.124], [8.024, 10.498, 10.711], [0.534, 10.145, 6.812], [2.902, 4.169, 5.955], [2.411, 9.718, 8.551], [6.072, 6.151, 9.924], [6.595, 4.036, 5.295], [6.356, 4.006, 11.571], [0.008, 2.388, 6.848], [9.127, 1.772, 12.496], [6.101, 6.212, 12.646], [3.938, 5.176, 11.317], [3.602, 7.531, 11.111], [0.559, 6.25, 8.662], [9.084, 4.483, 5.894], [5.349, 0.561, 12.922], [1.488, 8.949, 7.465], [4.826, 3.474, 9.754], [8.576, 0.774, 6.314], [6.12, 1.372, 5.632], [6.996, 5.216, 7.595], [7.029, 0.372, 6.568], [2.743, 6.177, 10.868], [2.605, 8.134, 6.579], [6.599, 0.377, 8.193], [6.583, 7.89, 6.122], [1.952, 2.213, 18.001], [3.073, 9.085, 20.199], [6.518, 5.578, 23.769], [1.599, 0.33, 21.963], [4.545, 3.721, 19.632], [2.71, 9.077, 22.245], [8.463, 2.318, 16.336], [9.376, 3.828, 21.765], [4.307, 1.029, 14.088], [1.989, 5.665, 18.136], [8.404, 7.613, 17.863], [9.806, 3.766, 16.882], [4.075, 2.08, 23.733], [4.382, 7.592, 16.468], [0.123, 0.327, 23.35], [4.129, 0.331, 21.769], [9.324, 2.08, 23.724], [2.713, 2.08, 22.254], [7.96, 5.577, 22.241], [9.322, 5.583, 23.72], [6.519, 9.073, 23.77], [3.262, 2.208, 16.183], [1.266, 2.078, 23.777], [5.374, 0.324, 23.354], [4.126, 3.827, 21.77], [0.133, 9.139, 19.763], [0.46, 1.15, 18.714], [6.845, 3.825, 21.962], [4.421, 7.344, 19.728], [5.373, 7.325, 23.348], [0.338, 6.882, 18.157], [5.374, 3.826, 23.355], [7.961, 2.077, 22.247], [8.151, 5.386, 16.396], [2.886, 5.696, 19.991], [1.596, 3.828, 21.964], [6.004, 1.473, 16.51], [3.374, 9.046, 15.615], [9.373, 7.327, 21.758], [6.846, 0.326, 21.96], [0.756, 2.394, 16.265], [5.51, 5.494, 19.877], [7.242, 2.171, 18.242], [0.121, 3.828, 23.353], [6.959, 9.03, 18.217], [2.71, 5.58, 22.247], [1.265, 5.58, 23.771], [9.377, 0.332, 21.762], [5.491, 9.249, 19.548], [4.124, 7.325, 21.763], [6.518, 2.074, 23.774], [4.14, 0.289, 19.724], [5.403, 6.122, 15.495], [2.974, 2.128, 20.005], [9.466, 0.296, 19.657], [8.068, 0.202, 18.057], [5.913, 3.908, 17.898], [3.337, 3.937, 18.018], [3.24, 0.401, 17.908], [0.121, 7.327, 23.345], [8.112, 9.002, 20.074], [1.592, 7.328, 21.953], [4.076, 9.076, 23.72], [7.96, 9.076, 22.239], [7.142, 5.486, 18.416], [0.256, 5.35, 16.01], [6.844, 7.327, 21.952], [1.267, 9.074, 23.77], [9.55, 7.518, 19.684], [9.325, 9.078, 23.715], [4.074, 5.58, 23.725], [8.133, 1.818, 20.077], [4.21, 4.189, 15.99], [5.862, 3.752, 14.831], [8.206, 5.926, 20.029], [1.887, 2.486, 14.542], [5.681, 9.308, 16.658], [10.438, 8.035, 14.766], [6.919, 5.542, 14.339], [1.7, 5.912, 14.256], [8.452, 3.819, 18.405], [7.074, 2.172, 14.935], [1.713, 9.205, 18.269], [9.585, 6.893, 16.268], [8.203, 3.805, 13.878], [5.032, 9.482, 12.583], [0.803, 3.984, 18.309], [3.064, 4.069, 14.372], [5.824, 7.149, 18.051], [3.031, 5.869, 16.347], [5.508, 1.882, 19.427], [3.218, 7.509, 18.136], [4.3, 0.3, 16.044]]}, "structure_after_r2SCAN": {"cell_angstrom": [10.5, 10.5, 29.0], "elements": "O O Si O O O O Si Si O O Si O O O Si O O Si Si Si O O Si O O O Si O O Si Si O O O O O Si Si O O O Si Si O O Si O O Si O O O O O O O O O Si O Si Si O O O O Si Si O O Si Hf O O O Hf Hf O O O Hf O Hf O Hf Hf O O Hf Hf O O O O Hf O O O O Hf Hf O Hf Hf O O O O O O O O O Hf Hf Hf Hf O O O O O Hf O O Hf O O O O Hf O O O Hf Hf O O O Hf O O O Zr O O Zr O O Zr Na O Zr Na Zr O O O O O O O O Zr", "tags": "100010111010110001101101111100110011101101010001000101011110010100001000112212121111212222222122211212122112112211121222122111111112122211221221111111111111111111111", "positions_angstrom": [[1.51, 1.586, 13.132], [0.514, 7.755, 8.021], [7.578, 5.099, 6.06], [5.448, 2.96, 7.414], [9.575, 7.252, 12.316], [6.96, 9.418, 5.842], [9.325, 4.638, 11.744], [9.04, 3.548, 12.928], [3.04, 0.318, 9.532], [1.35, 4.02, 5.475], [2.328, 9.752, 12.391], [0.034, 3.964, 6.46], [2.005, 1.052, 10.532], [6.872, 0.925, 13.574], [3.249, 5.728, 5.706], [6.077, 6.374, 8.313], [7.47, 6.648, 5.486], [9.977, 6.24, 9.865], [1.423, 0.522, 11.95], [3.808, 7.034, 6.47], [5.951, 2.788, 10.643], [7.238, 2.319, 9.75], [5.039, 7.69, 5.641], [8.907, 0.388, 12.01], [1.263, 5.94, 11.842], [8.625, 9.671, 13.066], [5.346, 1.589, 11.56], [5.52, 5.51, 11.3], [6.71, 7.757, 7.746], [0.316, 5.029, 7.651], [7.85, 0.87, 9.273], [3.698, 9.184, 11.743], [4.504, 6.445, 7.844], [2.979, 3.756, 7.547], [-0.066, 10.552, 11.608], [4.085, 9.918, 10.361], [-0.227, 3.761, 13.925], [4.164, 3.02, 8.371], [10.143, 6.002, 11.458], [7.955, 7.426, 14.406], [4.05, 3.232, 5.223], [2.042, 6.162, 9.416], [5.555, 2.891, 5.808], [9.113, 8.219, 13.546], [9.461, 0.794, 8.654], [3.743, 1.508, 8.779], [9.966, 0.881, 7.124], [7.979, 10.584, 10.692], [0.534, 10.145, 6.812], [2.902, 4.169, 5.955], [2.411, 9.718, 8.551], [6.059, 6.211, 9.918], [6.595, 4.036, 5.295], [6.304, 4.086, 11.526], [0.008, 2.388, 6.848], [8.924, 2.002, 12.377], [5.959, 6.33, 12.614], [3.882, 5.289, 11.252], [3.304, 7.66, 11.418], [0.559, 6.25, 8.662], [9.084, 4.483, 5.894], [5.409, 0.687, 12.936], [1.488, 8.949, 7.465], [4.791, 3.515, 9.744], [8.576, 0.774, 6.314], [6.12, 1.372, 5.632], [6.996, 5.216, 7.595], [7.029, 0.372, 6.568], [2.626, 6.256, 10.947], [2.605, 8.134, 6.579], [6.599, 0.377, 8.193], [6.583, 7.89, 6.122], [1.593, 2.597, 18.004], [2.732, 9.512, 20.187], [6.164, 6.014, 23.759], [1.245, 0.766, 21.953], [4.173, 4.151, 19.638], [2.356, 9.513, 22.235], [8.02, 2.717, 16.332], [9.022, 4.264, 21.755], [4.51, 1.326, 14.148], [1.645, 6.051, 18.144], [8.078, 8.048, 17.808], [9.441, 4.101, 16.869], [3.722, 2.516, 23.724], [4.048, 7.966, 16.455], [-0.23, 0.762, 23.34], [3.775, 0.767, 21.759], [8.971, 2.516, 23.715], [2.359, 2.516, 22.244], [7.606, 6.013, 22.231], [8.969, 6.018, 23.711], [6.166, 9.509, 23.76], [2.907, 2.57, 16.078], [0.913, 2.514, 23.767], [5.021, 0.76, 23.344], [3.773, 4.263, 21.76], [-0.227, 9.545, 19.739], [0.099, 1.583, 18.754], [6.492, 4.261, 21.952], [4.082, 7.791, 19.718], [5.02, 7.761, 23.338], [-0.022, 7.235, 18.143], [5.02, 4.262, 23.345], [7.608, 2.513, 22.237], [7.766, 5.766, 16.381], [2.533, 6.092, 19.983], [1.243, 4.264, 21.954], [5.609, 1.795, 16.652], [3.008, 9.425, 15.617], [9.02, 7.762, 21.748], [6.492, 0.762, 21.95], [0.377, 2.71, 16.301], [5.149, 5.925, 19.867], [6.871, 2.587, 18.276], [-0.232, 4.264, 23.343], [6.625, 9.452, 18.168], [2.356, 6.015, 22.238], [0.912, 6.016, 23.761], [9.024, 0.767, 21.752], [5.133, 9.691, 19.476], [3.77, 7.761, 21.754], [6.165, 2.51, 23.764], [3.789, 0.723, 19.726], [5.032, 6.496, 15.432], [2.609, 2.556, 19.999], [9.101, 0.704, 19.661], [7.722, 0.625, 18.054], [5.555, 4.313, 17.925], [2.984, 4.315, 17.98], [2.882, 0.818, 17.908], [-0.233, 7.763, 23.335], [7.743, 9.41, 20.048], [1.239, 7.764, 21.943], [3.722, 9.512, 23.71], [7.606, 9.512, 22.23], [6.776, 5.886, 18.42], [-0.118, 5.671, 15.981], [6.49, 7.763, 21.942], [0.914, 9.51, 23.76], [9.185, 7.935, 19.664], [8.972, 9.514, 23.705], [3.721, 6.016, 23.715], [7.783, 2.239, 20.074], [3.823, 4.584, 15.977], [5.486, 4.065, 14.91], [7.841, 6.356, 20.014], [1.467, 2.942, 14.548], [5.351, 9.67, 16.585], [10.227, 8.265, 14.74], [6.611, 5.781, 14.415], [1.394, 6.467, 14.311], [8.107, 4.231, 18.394], [6.607, 2.39, 14.982], [1.369, 9.598, 18.263], [9.258, 7.234, 16.25], [7.73, 3.96, 13.814], [4.951, 9.625, 12.698], [0.456, 4.376, 18.28], [2.635, 4.514, 14.383], [5.492, 7.558, 18.031], [2.668, 6.282, 16.354], [5.145, 2.321, 19.481], [2.886, 7.916, 18.13], [3.938, 0.655, 16.048]]}, "run_times": ["melt and quench of 2 cells with the learned potential PET-MAD, 64 runs (165 atoms): 2,110 to 6,546 s each on 4 vCPUs (AMD EPYC, Intel Xeon).", "r²SCAN relaxation, 128 runs (165 atoms): 109 to 1,124 s each on 16 vCPUs (AMD EPYC, Intel Xeon).", "HSE06 single point, 4 runs (165 atoms): 453 to 757 s each on 16 vCPUs (AMD EPYC)."]}